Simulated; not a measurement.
{"formula": "MgPd2Pt5", "space_group": "I4/mmm", "property": "optical response and colour of a metal", "method": {"name": "r²SCAN", "program": "dft", "known_error": "In our tests on 21 metals, its reflectance near 633 nm missed the measured one by 4 percentage points in the median, but by 19 to 28 in copper, TiN and AuAl₂, and in an earlier test by 38 in VN."}, "notes": ["The spectrum is that of independent particles, without local fields or spin–orbit coupling. The free electrons' damping isn't calculated, but taken as 0.1 eV. The transitions between bands are smeared by 0.1 eV, and their lifetimes, which would smooth peaks and dips, are left out.", "A reflectance is a flat surface's at normal incidence, and the colour is that of its mirror reflection in daylight. They and ε are means over polarisations. The film is free-standing and has that mean ε, and the sunlight is AM1.5G. The sphere is far smaller than the wavelength, and a value for a range is a mean over photon energy.", "The lowest plasmon is taken as the first energy at which ε₁ rises through zero with an ε₂ under 2, or under 5 if that zero is sharp. The strongest peak of energy loss can lie far higher. Over 8 eV ε₁ often grazes zero, so the plasmon can be many eV wide, and another zero could have counted. Its energy hasn't been tested against measurement."], "structure": {"cell": {"a": 3.904, "c": 15.858}, "sites": [["Mg", "2a", 0, 0, 0], ["Pd", "4e", 0, 0, 0.2538], ["Pt", "2b", 0, 0, 0.5], ["Pt", "8g", 0, 0.5, 0.1231]], "relaxed_in": "r²SCAN", "starting_structure": "a calculated one from the Alexandria database"}, "values": {"unscreened_plasma_energy_of_free_electrons_eV": 4.9, "least_unscreened_plasma_energy_over_polarisations_eV": 3.71, "polarisation_of_plasmon_and_onset": "across c", "lowest_plasmon_eV": 22.29, "interband_onset_eV": null, "reflectance_percent": {"450 nm": 66, "550 nm": 72, "633 nm": 73, "650 nm": 73}, "permittivity_at_633_nm": {"ε1": -19, "ε2": 29}, "interband_ε2": {"0.5 eV": 150, "0.75 eV": 84, "1 eV": 57, "1.25 eV": 46, "1.5 eV": 39, "2 eV": 27, "3 eV": 12, "5 eV": 4.4}, "plasmonic_quality_−ε1/ε2_at_633_nm": 0.66, "colour_CIELAB": {"L*": 88, "a*": 0, "b*": 4, "C*": 4}, "sunlight_absorbed_by_an_opaque_piece_percent": 26, "daylight_through_a_10_nm_film_percent": 17, "width_of_hyperbolic_range_eV": 0.0, "absorption_of_a_small_sphere_in_water_um2_per_um3": {"400 to 700 nm": 12, "700 to 1350 nm": 2.7}, "mean_interband_ε2_from_800_to_2500_nm": 68}, "ground_state": {"method": "r²SCAN", "program": "dft", "energy_above_hull_meV_per_atom": 0, "magnetic_order": "none"}, "notes_on_the_results": {"notes": ["The free electrons' plasma energy is 4.90 eV (5.4 across c and 3.7 along c). The plasmon is given for light polarised across c, where the crystal conducts best. That polarisation's ε₁ first rises through zero at 6.18 eV, but with an ε₂ of 4.0 that is too damped to count as a plasmon. With such a loss a zero counts only if its width is under a fifth of its energy, and this one's width is more than that energy. The lowest zero that is sharp, or has little loss, is the plasmon at 22.29 eV.", "For light polarised across c, the ε₂ of the transitions between bands is already over 1 at 0.3 eV, the lowest energy that is looked at, so no onset is given. A clear window, in which it stays under 1 just above the plasmon, is looked for only where the plasmon lies under 5 eV.", "The absorption of a small sphere of it in water has no strong, clear peak between 0.5 and 5 eV, but rises to 116 μm² per μm³ by 5 eV. The sphere's plasmon needs ε₁ near −3.5 and a small ε₂.", "From 6.77 eV to 7.94 eV, ε₁ is negative for one polarisation and positive for another, and that is the widest of several such stretches. But to count as hyperbolic it has to be larger in size than ε₂ in both, and no such range is 0.05 eV wide. Within that stretch it comes nearest at 6.85 eV, where ε is −0.21 + 4.1i across c and 0.17 + 3.2i along c."]}, "run_times": {"this_property": ["r²SCAN single point with independent-particle optics (8 atoms, 512 k-points, 143 bands, k·p interpolation between the k-points): 1.9 min on 4 vCPUs (AMD EPYC)."]}}